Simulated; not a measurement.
{"material": "CaTiO₃/La₀.₅Y₀.₅AlO₃ on CaTiO₃(001)", "family": "junctions of perovskite oxides", "design": {"substrate": "CaTiO3", "face": "001", "first": "CaTiO3", "second": "La0.5Y0.5AlO3"}, "junction": "CaTiO₃/La₀.₅Y₀.₅AlO₃ on CaTiO₃(001)", "structure": "perovskite", "substrate": "CaTiO₃", "face": "(001)", "method": {"program": "dft", "version": "0.2.0 for most permittivities and relaxations of superlattices", "settings": "PAW at 520 eV. Each layer is relaxed in r²SCAN as a strained bulk crystal. Its band edges are those of a dielectric-dependent hybrid, which is PBE0 with its share of exact exchange set once to the inverse of the layer's electronic permittivity in r²SCAN. r²SCAN adds the shifts from a finer k-mesh and from spin–orbit coupling. The potentials at the atoms of an r²SCAN superlattice line up the two layers, whose middles are held while the interfaces relax, and the barriers are the mean of its two interfaces'."}, "check_against_measurements": {"summary": "The barrier for holes was compared with five measured junctions (Schafranek et al., 2011; Treske et al., 2015; Baniecki et al., 2017; Kim et al., 2019; Hoffmann et al., 2026), which are too few for a verdict. Two of the five are photoemission values that their authors think 0.3 and 0.4 eV too small, and two more junctions were left out since laboratories disagree. Its mean error was 0.58 eV in a value, more than the measured values' mean size of 0.34 eV, and 0.43 eV in a change between two junctions, which beats predicting no change (0.73 eV) only through one of the five. Two barriers calculated as 1.1 eV were measured as 0.16 and 0.30 eV, and one calculated as −0.54 eV as 0.15 eV. HSE06, which hadn't been chosen beforehand, did better on the same five, with 0.37 eV in a value and 0.16 eV in a change. The barrier for electrons did worse than predicting no change, with a mean error of 1.2 eV on six junctions, whose values were derived from valence offsets and gaps, or from tunnelling fits that their authors call underestimates (Kim et al., 2017 and 2019; Cho et al., 2021). Alloys and the gaps are unchecked.", "properties": {"barrier for holes": {"bar": "missed, with too few cases, an error in a change of 0.43 eV, against a bar of 0.35 and 0.73 for predicting no change, and an error in a value of 0.58 eV, against a bar of 0.17", "least_change_taken_as_resolved": "0.75 eV"}}, "failed": {"barrier for electrons": "an error in a change of 0.83 eV, against a bar of 0.13 and 0.27 for predicting no change"}}, "warnings": "An alloy is one small ordered cell, the interfaces are undoped, and the atoms don't vibrate. Whether a layer could be grown, or would relax its strain, separate or take another structure, is untested. Each bulk layer keeps a centre of inversion, so a ferroelectric is calculated unpolarised. The superlattice's free planes can polarise. In five junctions with a titanate, barring their moves in the plane changed the r²SCAN line-up by up to 0.05 eV. Relaxed in the DFT code's r²SCAN, eleven alloys' lattice constants lay from 0.1% below to 0.8% above the interpolated ones, so an alloy's strains can be out by that much. Two B cations in equal amounts are in rock-salt order, whose gap may be far from a random alloy's. The layers share an AO plane at one interface and a BO₂ plane at the other, and the barriers are the mean of the two. Those planes leave no charge even where the cations' valences differ, so any electron gas is left out.", "definitions": "The barrier for electrons is the second layer's conduction edge less the first's, and that for holes is the first's valence edge less the second's. Of the four methods, the last is the result, and the only one that the check against measurements speaks of. The substrate only sets the lattice in the plane. Strain is positive under tension, against a lattice that in an alloy is interpolated linearly between calculated ones.", "barriers_from_the_first_layer_into_the_second_eV": {"r²SCAN": {"electrons": 2.362, "holes": -0.259}, "HSE06": {"electrons": 2.146, "holes": -0.131}, "dielectric-dependent hybrid": {"electrons": 2.393, "holes": 0.26}, "that hybrid with spin–orbit coupling": {"electrons": 2.397, "holes": 0.263}}, "calculated_alignment": "straddling (type I)", "layers": [{"material": "CaTiO₃", "is_an_ordered_model_of_an_alloy": false, "strains_along_the_cell_vectors_in_the_plane_percent": [0.0, 0.0], "principal_strains_in_the_plane_percent": [0.0, 0.0], "strain_along_the_growth_percent": -0.14, "mean_bonds_A": {"Ti–O": 1.956}, "mean_B_O_B_angles_degrees": {"in the plane": 154.7, "across the plane": 154.8}, "electronic_permittivity_r2scan": 5.64, "share_of_exact_exchange": 0.177, "orbitals_of_the_edges_r2scan": {"valence": {"O 2p": 0.993}, "conduction": {"O 2p": 0.027, "Ti 3d": 0.972}}, "gap_eV": {"r²SCAN": 2.771, "HSE06": 3.871, "dielectric-dependent hybrid": 3.925, "that hybrid with spin–orbit coupling": 3.919}, "structure_before_relaxing_A": {"symbols": ["O", "O", "O", "O", "O", "O", "O", "O", "O", "O", "O", "O", "Ti", "Ti", "Ti", "Ti", "Ca", "Ca", "Ca", "Ca"], "cell": [[5.401, 0.0, 0.0], [0.0, 5.401, 0.0], [0.0, 0.0, 7.638]], "positions": [[1.215225, 1.485275, -0.190954], [3.915725, 1.215225, 0.190954], [1.485275, 4.185775, -0.190954], [4.185775, 3.915725, 0.190954], [0.270044, 0.0, 1.9095], [2.430456, 2.7005, 1.9095], [1.215225, 1.485275, 4.009954], [3.915725, 1.215225, 3.628046], [1.485275, 4.185775, 4.009954], [4.185775, 3.915725, 3.628046], [-0.270044, 0.0, 5.7285], [2.970544, 2.7005, 5.7285], [0.0, 0.0, 0.0], [2.7005, 2.7005, 0.0], [0.0, 0.0, 3.819], [2.7005, 2.7005, 3.819], [2.7005, 0.0, 1.9095], [0.0, 2.7005, 1.9095], [2.7005, 0.0, 5.7285], [0.0, 2.7005, 5.7285]]}, "structure_after_relaxing_A": {"symbols": ["O", "O", "O", "O", "O", "O", "O", "O", "O", "O", "O", "O", "Ti", "Ti", "Ti", "Ti", "Ca", "Ca", "Ca", "Ca"], "cell": [[5.401, 0.0, 0.0], [0.0, 5.401, 0.0], [0.0, 0.0, 7.627405]], "positions": [[1.137895, 1.562641, 7.32156], [3.838395, 1.137859, 0.305845], [1.562605, 4.263141, 7.32156], [4.263105, 3.838359, 0.305845], [0.414265, 0.096946, 1.906851], [2.286235, 2.797446, 1.906851], [1.137895, 1.562641, 4.119547], [3.838395, 1.137859, 3.507858], [1.562605, 4.263141, 4.119547], [4.263105, 3.838359, 3.507858], [4.986735, -0.096946, 5.720554], [3.114765, 2.603554, 5.720554], [0.0, -0.0, -0.0], [2.7005, 2.7005, -0.0], [0.0, 0.0, 3.813702], [2.7005, 2.7005, 3.813702], [2.738738, -0.205912, 1.906851], [-0.038238, 2.494588, 1.906851], [2.662262, 0.205912, 5.720554], [0.038238, 2.906412, 5.720554]]}}, {"material": "La₀.₅Y₀.₅AlO₃", "is_an_ordered_model_of_an_alloy": true, "strains_along_the_cell_vectors_in_the_plane_percent": [1.87, 1.87], "principal_strains_in_the_plane_percent": [1.87, 1.87], "strain_along_the_growth_percent": -1.34, "mean_bonds_A": {"Al–O": 1.922}, "mean_B_O_B_angles_degrees": {"in the plane": 160.5, "across the plane": 156.6}, "electronic_permittivity_r2scan": 4.12, "share_of_exact_exchange": 0.243, "orbitals_of_the_edges_r2scan": {"valence": {"O 2p": 0.939, "La 5p": 0.012, "La 5d": 0.034, "Y 4d": 0.008}, "conduction": {"O 2s": 0.043, "O 2p": 0.082, "La 5d": 0.468, "La 4f": 0.044, "Y 4d": 0.36}}, "gap_eV": {"r²SCAN": 4.874, "HSE06": 5.886, "dielectric-dependent hybrid": 6.578, "that hybrid with spin–orbit coupling": 6.579}, "structure_before_relaxing_A": {"symbols": ["O", "O", "O", "O", "O", "O", "O", "O", "O", "O", "O", "O", "Al", "Al", "Al", "Al", "La", "Y", "La", "Y"], "cell": [[5.401, 0.0, 0.0], [0.0, 5.401, 0.0], [0.0, 0.0, 7.414243]], "positions": [[1.215225, 1.485275, -0.185385], [3.915725, 1.215225, 0.185385], [1.485275, 4.185775, -0.185385], [4.185775, 3.915725, 0.185385], [0.270008, 0.0, 1.853561], [2.430492, 2.7005, 1.853561], [1.215225, 1.485275, 3.892506], [3.915725, 1.215225, 3.521737], [1.485275, 4.185775, 3.892506], [4.185775, 3.915725, 3.521737], [-0.270008, 0.0, 5.560683], [2.970508, 2.7005, 5.560683], [0.0, 0.0, 0.0], [2.7005, 2.7005, 0.0], [0.0, 0.0, 3.707122], [2.7005, 2.7005, 3.707122], [2.7005, 0.0, 1.853561], [0.0, 2.7005, 1.853561], [2.7005, 0.0, 5.560683], [0.0, 2.7005, 5.560683]]}, "structure_after_relaxing_A": {"symbols": ["O", "O", "O", "O", "O", "O", "O", "O", "O", "O", "O", "O", "Al", "Al", "Al", "Al", "La", "Y", "La", "Y"], "cell": [[5.401, 0.0, 0.0], [0.0, 5.401, 0.0], [0.0, 0.0, 7.396281]], "positions": [[1.182888, 1.521681, 7.094379], [3.939687, 1.236451, 0.221086], [1.461313, 4.164549, 7.175194], [4.218112, 3.879319, 0.301902], [0.312598, 0.160235, 1.84907], [2.287378, 2.678214, 1.84907], [1.182888, 1.521681, 4.000042], [3.939687, 1.236451, 3.477054], [1.461313, 4.164549, 3.919227], [4.218112, 3.879319, 3.396239], [5.088402, -0.160235, 5.54721], [3.113622, 2.722786, 5.54721], [-0.0, -0.0, -0.0], [2.7005, 2.7005, -0.0], [-0.0, -0.0, 3.69814], [2.7005, 2.7005, 3.69814], [2.724991, -0.116648, 1.84907], [-0.021332, 2.508676, 1.84907], [2.676009, 0.116648, 5.54721], [0.021332, 2.892324, 5.54721]]}}], "superlattice": {"thicknesses_A": {"CaTiO₃": 21.0, "La₀.₅Y₀.₅AlO₃": 24.0}, "atoms_held": [1, 3, 6, 8, 11, 14, 17, 20, 23, 26, 29, 31, 34, 36, 39, 42, 45, 48, 51, 53, 56, 59, 63, 66, 70, 73, 76, 79, 82, 85, 89, 92, 95, 98, 102, 105, 108, 111, 115, 118], "structure_before_relaxing_A": {"symbols": ["O", "O", "O", "O", "O", "O", "O", "O", "O", "O", "O", "O", "O", "O", "O", "O", "O", "O", "O", "O", "O", "O", "O", "O", "O", "O", "O", "O", "O", "O", "O", "O", "O", "Ti", "Ti", "Ti", "Ti", "Ti", "Ti", "Ti", "Ti", "Ti", "Ti", "Ti", "Ca", "Ca", "Ca", "Ca", "Ca", "Ca", "Ca", "Ca", "Ca", "Ca", "Ca", "O", "O", "O", "O", "O", "O", "O", "O", "O", "O", "O", "O", "O", "O", "O", "O", "O", "O", "O", "O", "O", "O", "O", "O", "O", "O", "O", "O", "O", "O", "O", "O", "O", "O", "O", "O", "O", "O", "O", "Al", "Al", "Al", "Al", "Al", "Al", "Al", "Al", "Al", "Al", "Al", "Al", "Al", "La", "La", "La", "Y", "Y", "Y", "La", "La", "La", "La", "Y", "Y", "Y"], "cell": [[5.401, 0.0, 0.0], [0.0, 5.401, 0.0], [0.0, 0.0, 45.013277]], "positions": [[1.137895, 1.562641, 44.707432], [1.137895, 1.562641, 7.32156], [1.137895, 1.562641, 14.948965], [3.838395, 1.137859, 7.93325], [3.838395, 1.137859, 15.560655], [1.562605, 4.263141, 44.707432], [1.562605, 4.263141, 7.32156], [1.562605, 4.263141, 14.948965], [4.263105, 3.838359, 7.93325], [4.263105, 3.838359, 15.560655], [0.414265, 0.096946, 1.906851], [0.414265, 0.096946, 9.534256], [0.414265, 0.096946, 17.161661], [2.286235, 2.797446, 1.906851], [2.286235, 2.797446, 9.534256], [2.286235, 2.797446, 17.161661], [1.137895, 1.562641, 4.119547], [1.137895, 1.562641, 11.746952], [1.137895, 1.562641, 19.374357], [3.838395, 1.137859, 3.507858], [3.838395, 1.137859, 11.135263], [3.838395, 1.137859, 18.762668], [1.562605, 4.263141, 4.119547], [1.562605, 4.263141, 11.746952], [1.562605, 4.263141, 19.374357], [4.263105, 3.838359, 3.507858], [4.263105, 3.838359, 11.135263], [4.263105, 3.838359, 18.762668], [4.986735, 5.304054, 5.720554], [4.986735, 5.304054, 13.347959], [3.114765, 2.603554, 5.720554], [3.114765, 2.603554, 13.347959], [3.114765, 2.603554, 20.975364], [-0.0, -0.0, 0.0], [-0.0, -0.0, 7.627405], [-0.0, -0.0, 15.25481], [2.7005, 2.7005, 7.627405], [2.7005, 2.7005, 15.25481], [-0.0, -0.0, 3.813702], [-0.0, -0.0, 11.441107], [-0.0, -0.0, 19.068512], [2.7005, 2.7005, 3.813702], [2.7005, 2.7005, 11.441107], [2.7005, 2.7005, 19.068512], [2.738738, 5.195088, 1.906851], [2.738738, 5.195088, 9.534256], [2.738738, 5.195088, 17.161661], [5.362762, 2.494588, 1.906851], [5.362762, 2.494588, 9.534256], [5.362762, 2.494588, 17.161661], [2.662262, 0.205912, 5.720554], [2.662262, 0.205912, 13.347959], [0.038238, 2.906412, 5.720554], [0.038238, 2.906412, 13.347959], [0.038238, 2.906412, 20.975364], [1.182888, 1.521681, 22.522532], [1.182888, 1.521681, 29.918813], [1.182888, 1.521681, 37.315094], [3.939687, 1.236451, 23.04552], [3.939687, 1.236451, 30.441801], [3.939687, 1.236451, 37.838082], [3.939687, 1.236451, 0.221086], [1.461313, 4.164549, 22.603347], [1.461313, 4.164549, 29.999628], [1.461313, 4.164549, 37.395909], [4.218112, 3.879319, 23.126336], [4.218112, 3.879319, 30.522617], [4.218112, 3.879319, 37.918898], [4.218112, 3.879319, 0.301902], [0.312598, 0.160235, 24.673504], [0.312598, 0.160235, 32.069785], [0.312598, 0.160235, 39.466066], [2.287378, 2.678214, 24.673504], [2.287378, 2.678214, 32.069785], [2.287378, 2.678214, 39.466066], [1.182888, 1.521681, 26.824476], [1.182888, 1.521681, 34.220757], [1.182888, 1.521681, 41.617038], [3.939687, 1.236451, 26.301488], [3.939687, 1.236451, 33.697769], [3.939687, 1.236451, 41.09405], [1.461313, 4.164549, 26.743661], [1.461313, 4.164549, 34.139942], [1.461313, 4.164549, 41.536223], [4.218112, 3.879319, 26.220673], [4.218112, 3.879319, 33.616954], [4.218112, 3.879319, 41.013235], [5.088402, 5.240765, 20.975363], [5.088402, 5.240765, 28.371644], [5.088402, 5.240765, 35.767925], [5.088402, 5.240765, 43.164206], [3.113622, 2.722786, 28.371644], [3.113622, 2.722786, 35.767925], [3.113622, 2.722786, 43.164206], [-0.0, -0.0, 22.824434], [-0.0, -0.0, 30.220715], [-0.0, -0.0, 37.616996], [2.7005, 2.7005, 22.824434], [2.7005, 2.7005, 30.220715], [2.7005, 2.7005, 37.616996], [2.7005, 2.7005, 0.0], [-0.0, -0.0, 26.522574], [-0.0, -0.0, 33.918855], [-0.0, -0.0, 41.315136], [2.7005, 2.7005, 26.522574], [2.7005, 2.7005, 33.918855], [2.7005, 2.7005, 41.315136], [2.724991, 5.284352, 24.673504], [2.724991, 5.284352, 32.069785], [2.724991, 5.284352, 39.466066], [5.379668, 2.508676, 24.673504], [5.379668, 2.508676, 32.069785], [5.379668, 2.508676, 39.466066], [2.676009, 0.116648, 20.975363], [2.676009, 0.116648, 28.371644], [2.676009, 0.116648, 35.767925], [2.676009, 0.116648, 43.164206], [0.021332, 2.892324, 28.371644], [0.021332, 2.892324, 35.767925], [0.021332, 2.892324, 43.164206]]}, "structure_after_relaxing_A": {"symbols": ["O", "O", "O", "O", "O", "O", "O", "O", "O", "O", "O", "O", "O", "O", "O", "O", "O", "O", "O", "O", "O", "O", "O", "O", "O", "O", "O", "O", "O", "O", "O", "O", "O", "Ti", "Ti", "Ti", "Ti", "Ti", "Ti", "Ti", "Ti", "Ti", "Ti", "Ti", "Ca", "Ca", "Ca", "Ca", "Ca", "Ca", "Ca", "Ca", "Ca", "Ca", "Ca", "O", "O", "O", "O", "O", "O", "O", "O", "O", "O", "O", "O", "O", "O", "O", "O", "O", "O", "O", "O", "O", "O", "O", "O", "O", "O", "O", "O", "O", "O", "O", "O", "O", "O", "O", "O", "O", "O", "O", "Al", "Al", "Al", "Al", "Al", "Al", "Al", "Al", "Al", "Al", "Al", "Al", "Al", "La", "La", "La", "Y", "Y", "Y", "La", "La", "La", "La", "Y", "Y", "Y"], "cell": [[5.401, 0.0, 0.0], [0.0, 5.401, 0.0], [0.0, 0.0, 45.013277]], "positions": [[1.155036, 1.560309, 44.688275], [1.137895, 1.562641, 7.32156], [1.133201, 1.560819, 14.936429], [3.838395, 1.137859, 7.93325], [3.830609, 1.123991, 15.542762], [1.470444, 4.155672, 44.772225], [1.562605, 4.263141, 7.32156], [1.566758, 4.263995, 14.9582], [4.263105, 3.838359, 7.93325], [4.269392, 3.827082, 15.557316], [0.416314, 0.117314, 1.919357], [0.414265, 0.096946, 9.534256], [0.397069, 0.125295, 17.1499], [2.308541, 2.769287, 1.90667], [2.286235, 2.797446, 9.534256], [2.296893, 2.764727, 17.145717], [1.133942, 1.565817, 4.127419], [1.137895, 1.562641, 11.746952], [1.123395, 1.588434, 19.372848], [3.842265, 1.130258, 3.52635], [3.838395, 1.137859, 11.135263], [3.81194, 1.119749, 18.802654], [1.568537, 4.272472, 4.108409], [1.562605, 4.263141, 11.746952], [1.589404, 4.297249, 19.239411], [4.27384, 3.843452, 3.51011], [4.263105, 3.838359, 11.135263], [4.25924, 3.851503, 18.750473], [4.984521, 5.302645, 5.725337], [4.986735, 5.304054, 13.347959], [3.109842, 2.605231, 5.725789], [3.114765, 2.603554, 13.347959], [3.040467, 2.717148, 20.960447], [-0.039862, -0.0041, 0.099906], [0.0, 0.0, 7.627405], [-0.003485, 0.004937, 15.242623], [2.7005, 2.7005, 7.627405], [2.704204, 2.696679, 15.247911], [-0.021799, 0.008538, 3.848149], [0.0, 0.0, 11.441107], [-0.011676, -0.060259, 19.04388], [2.676872, 2.704066, 3.778036], [2.7005, 2.7005, 11.441107], [2.668617, 2.654281, 19.06526], [2.733102, 5.193783, 1.942488], [2.738738, 5.195088, 9.534256], [2.725466, 5.177565, 17.134374], [5.3632, 2.532531, 1.895819], [5.362762, 2.494588, 9.534256], [5.366968, 2.487981, 17.156174], [2.655583, 0.21659, 5.723384], [2.662262, 0.205912, 13.347959], [0.028136, 2.902984, 5.723548], [0.038238, 2.906412, 13.347959], [0.001512, 2.774922, 21.141826], [1.307199, 1.403196, 22.597288], [1.182888, 1.521681, 29.918813], [1.182467, 1.521966, 37.317758], [4.02349, 1.305007, 23.042851], [3.939687, 1.236451, 30.441801], [3.941022, 1.237649, 37.841093], [3.836686, 1.177963, 0.291002], [1.433101, 4.114724, 22.657728], [1.461313, 4.164549, 29.999628], [1.45973, 4.1629, 37.394616], [4.155954, 3.94825, 23.130831], [4.218112, 3.879319, 30.522617], [4.216429, 3.880976, 37.918005], [4.183696, 3.876798, 0.292471], [0.301326, 0.154426, 24.702531], [0.312598, 0.160235, 32.069785], [0.31746, 0.154491, 39.461181], [2.302244, 2.672708, 24.701311], [2.287378, 2.678214, 32.069785], [2.28577, 2.684316, 39.467694], [1.177331, 1.532755, 26.833763], [1.182888, 1.521681, 34.220757], [1.187767, 1.520841, 41.613384], [3.938715, 1.240578, 26.321188], [3.939687, 1.236451, 33.697769], [3.944859, 1.238629, 41.07985], [1.468723, 4.174718, 26.749366], [1.461313, 4.164549, 34.139942], [1.464952, 4.164039, 41.551463], [4.225749, 3.878803, 26.237212], [4.218112, 3.879319, 33.616954], [4.224609, 3.87457, 41.010867], [5.114219, 5.290512, 20.967197], [5.089186, 5.241952, 28.379101], [5.088402, 5.240765, 35.767925], [5.07616, 5.258791, 43.136233], [3.112939, 2.726995, 28.379883], [3.113622, 2.722786, 35.767925], [3.134631, 2.696352, 43.181179], [0.020624, -0.016523, 22.857288], [0.0, 0.0, 30.220715], [0.000596, -0.001348, 37.6133], [2.697623, 2.695706, 22.860356], [2.7005, 2.7005, 30.220715], [2.699832, 2.701491, 37.616577], [2.684856, 2.700875, 0.056297], [-0.001849, 0.004979, 26.53612], [0.0, 0.0, 33.918855], [0.000246, 0.003525, 41.296235], [2.705936, 2.71139, 26.535905], [2.7005, 2.7005, 33.918855], [2.70821, 2.697778, 41.319832], [2.719359, 5.318731, 24.676902], [2.724991, 5.284352, 32.069785], [2.726731, 5.283043, 39.46855], [5.386435, 2.528903, 24.696374], [5.379668, 2.508676, 32.069785], [5.379814, 2.50851, 39.453739], [2.68312, 0.069525, 21.037214], [2.67601, 0.120857, 28.374143], [2.676009, 0.116648, 35.767925], [2.665732, 0.129818, 43.194292], [0.019723, 2.894905, 28.374974], [0.021332, 2.892324, 35.767925], [0.02818, 2.901001, 43.134115]]}}, "run_times": ["r²SCAN relaxation of a strained layer in the DFT code, 4 runs (20 atoms): 40 to 71 s each on 16 vCPUs (Intel Xeon).", "r²SCAN bands and permittivity of a strained layer in the DFT code, 2 runs (20 atoms): 62 to 212 s each on 16 vCPUs (AMD EPYC, Intel Xeon).", "r²SCAN, HSE06, dielectric-dependent hybrid and spin–orbit levels of a strained layer in the DFT code, 2 runs (20 atoms): 122 to 162 s each on 16 vCPUs (Intel Xeon).", "r²SCAN relaxation of the superlattice (120 atoms): 206 s on 16 vCPUs (Intel Xeon)."]}